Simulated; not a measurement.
{"formula": "CaAg2Zn3", "space_group": "P6/mmm", "property": "plasma frequency and Fermi velocity", "method": {"name": "r²SCAN", "program": "The DFT code and BoltzTraP2 26.3.1", "known_error": "In our tests on 28 metals, its plasma frequencies missed the measured ones by 13% in the median and were mostly too high, most of all in the magnets Fe and FeSn, at 1.7 and 2.6 times the measured."}, "notes": ["BoltzTraP2 interpolated the bands from 363 irreducible k-points. The sums over the Fermi surface are at 300 K, without spin–orbit coupling. The plasma frequency is Drude's, unscreened. All electrons are taken to have one mean free path λ, which isn't calculated. Correlations that make electrons heavier are left out."], "structure": {"cell": {"a": 5.37, "c": 4.426}, "sites": [["Ca", "1a", 0, 0, 0], ["Ag", "2c", "1/3", "2/3", 0], ["Zn", "3g", 0.5, 0, 0.5]], "relaxed_in": "r²SCAN", "starting_structure": "a calculated one from the Alexandria database"}, "values": {"plasma_frequency_eV": 6.62, "rms_fermi_velocity_1e5_m_per_s": 8.63, "resistivity_times_mean_free_path_1e-16_ohm_m2": 10.7, "lowest_plasma_frequency_eV": 6.21, "highest_plasma_frequency_eV": 7.37, "resistivity_times_mean_free_path_along_best_axis_1e-16_ohm_m2": 9.34, "resistivity_times_mean_free_path_along_worst_axis_1e-16_ohm_m2": 11.6}, "ground_state": {"method": "r²SCAN", "program": "dft", "energy_above_hull_meV_per_atom": 0, "magnetic_order": "none"}, "notes_on_the_results": {"notes": ["The plasma frequency is 6.21 eV in the ab plane and 7.37 along c, with a root mean square of 6.62. On their own k-mesh, these sums have 0.41 states per eV and atom at the Fermi level.", "The resistivity times λ is 11.6 × 10⁻¹⁶ Ω m² in the ab plane and 9.34 along c, with a harmonic mean of 10.7."]}, "run_times": {"this_property": ["r²SCAN single point with band energies, 2 runs (6 atoms, 576 k-points): 11 s (bands at 72 k-points) and 20 s (bands at 152 k-points) on 4 vCPUs (AMD EPYC).", "r²SCAN single point with band energies, 3 runs (6 atoms, 576 k-points): from 12 s to 13 s (both of those: bands at 320 k-points) on 16 vCPUs (AMD EPYC), summing to 37 s.", "BoltzTraP2, band interpolation and Boltzmann transport, 3 runs (6 atoms, 4 bands): from 8 s (152 irreducible k-points) to 9 s (363 irreducible k-points) on 4 vCPUs (AMD EPYC), summing to 26 s.", "Together these used 14 vCPU-minutes."]}}